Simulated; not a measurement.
{"formula": "YZr2Al6", "space_group": "P6/mmm", "property": "Bader charges", "method": {"name": "r²SCAN, with Bader's analysis of the density", "program": "our DFT code", "known_error": "In our tests on over 100 crystals, our DFT code's and VASP's mean charges of an element differed by 0.01 e in the median, and by about 0.3 e at most, in perchlorates, where our DFT code's match a calculation with all the electrons."}, "notes": ["A Bader charge is not an oxidation state: in a salt it's usually smaller, and in an alloy it also counts how the atoms share the space.", "Our own script averages the atoms' charges, and gives any maximum of the density on a bond between two like atoms of a non-metal or metalloid to those atoms.", "Electrons between the atoms, as in an electride, count as an atom's unless the density has a maximum there."], "structure": {"cell": {"a": 7.693, "c": 3.305}, "sites": [["Y", "1a", 0, 0, 0], ["Zr", "2c", "1/3", "2/3", 0], ["Al", "6k", 0.3364, 0, 0.5]], "relaxed_in": "r²SCAN", "starting_structure": "a calculated one from the Alexandria database"}, "values": {"mean_charges_e": {"Y": 1.33, "Zr": 1.12, "Al": -0.59}, "mean_basin_volumes_Å3": {"Y": 15.8, "Zr": 16.9, "Al": 20.0}}, "ground_state": {"method": "r²SCAN", "program": "our DFT code", "energy_above_hull_meV_per_atom": 103, "magnetic_order": "none"}, "run_times": {"this_property": ["Our DFT code, r²SCAN single point with Bader charges (9 atoms, 735 k-points): 18 s on 4 vCPUs (Intel Xeon)."]}}